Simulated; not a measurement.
{"formula": "MgMnRh4Ga2", "space_group": "P4/mmm", "property": "surface energy and work function", "of": {"face": "(1 0 1)", "terminations": ["MgMn, with 2 Rh at 0.87 Å beneath it as cut", "2 Rh, with 2 Ga at 0.87 Å beneath it as cut"]}, "method": {"name": "r²SCAN on a slab", "program": "dft", "known_error": "In our r²SCAN tests on four faces of Fe and Ni, work functions were 0.25 to 1.0 eV too low, and Fe's mean surface energy matched measurement; other magnets' are untested."}, "notes": ["The slab was started in the crystal's magnetic order, and no other was tried at the face.", "The surface stress is rough: in our test on one face of a metal, it went from 0.8 to 1.9 N/m with the mesh and the thickness.", "The moments are sizes, for each element's outermost atoms, however deep those lie. Each is within a sphere whose radius is about 0.4 of its atom's shortest bond, so a change in that bond at the face changes the value by that alone.", "The cut breaks 19.0 Rh–Rh (2.98 to 3.07 Å), 12.7 Mg–Rh (2.63 Å), 12.7 Mn–Rh (2.60 Å), 12.7 Rh–Ga (2.60 to 2.63 Å), 9.5 Mg–Ga (3.02 Å) and 9.5 Mn–Ga (3.02 Å) bonds per nm², for the two new faces together.", "The slab's two sides differ, so its energy and stress are their means, and any pair of numbers is in the order of the terminations.", "The slab is bare and stoichiometric. A learned potential (PET-OMat) chose its cut and starting positions, from which r²SCAN relaxed it, with its middle held. A reconstruction may have been missed, and no other thickness was tried.", "The remaining notes are on the crystal's structure and ground state.", "r²SCAN can give a metal moments that are too large, or that the real one lacks, and can choose the wrong order."], "values": {"mean_surface_energy_J_per_m2": 2.22, "work_function_eV": [3.61, 4.57], "mean_tensile_surface_stress_averaged_over_directions_N_per_m": 2.4, "outer_atoms_move_out_from_slab_middle_A": [{"Mn": -0.04, "Mg": 0.07}, {"Rh": -0.2}], "moment_within_spheres_of_topmost_atoms_μB": [{"Mn": 4.15}, {"Mn": 3.52}], "their_moment_within_spheres_in_the_crystal_μB": [{"Mn": 3.83}, {"Mn": 3.83}]}, "structure": {"cell": {"a": 4.267, "c": 6.04}, "sites": [["Mg", "1a", 0, 0, 0], ["Mn", "1d", 0.5, 0.5, 0.5], ["Rh", "4i", 0, 0.5, 0.2538], ["Ga", "1b", 0, 0, 0.5], ["Ga", "1c", 0.5, 0.5, 0]], "relaxed_in": "r²SCAN", "starting_structure": "a calculated one from the Open Quantum Materials Database", "slab": {"atoms": 32, "thickness_A": 13.9, "surface_cell": {"a": 4.26, "b": 7.4, "gamma": 90.0}}}, "ground_state": {"method": "r²SCAN", "program": "dft", "energy_above_hull_meV_per_atom": 0, "magnetic_order": "antiferromagnetic"}, "notes_on_the_results": {"notes": ["Another cut of this face gives 2.25 J/m², as the mean of its two sides.", "Another cut of this face gives 2.21 J/m²."]}, "run_times": {"this_property": ["The learned potential PET-OMat, first guess at the structure, which DFT may not use (16 atoms): 11 s on 4 vCPUs (Intel Xeon).", "The learned potential PET-OMat, screening and relaxations of candidate slabs, 3 runs (at most 96 atoms): from 33 s (1 face) to 3.3 min (11 faces) on 16 vCPUs (AMD EPYC), summing to 4.8 min.", "r²SCAN relaxation in a fixed cell, 6 runs (spin-polarised, cell with vacuum): from 48 s (32 atoms, 45 k-points, 4 steps) to 11 min (64 atoms, 25 k-points, 5 steps) on 16 vCPUs, summing to 23 min.", "r²SCAN single point, 10 runs (spin-polarised): from 34 s (16 atoms, 1,024 k-points) to 8.7 min (64 atoms, 56 k-points, cell with vacuum) on 16 vCPUs, summing to 30 min.", "Together these used 15 vCPU-hours.", "These runs were for 6 cuts of its faces together."]}}